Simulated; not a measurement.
{"formula": "CdZn7Se8", "space_group": "F-43m", "property": "vacancy", "of": {"defect": "Zn vacancy", "site": ["Zn", "24g", 0.0007, 0.25, 0.25], "charge": 0}, "method": {"name": "r²SCAN supercell, relaxed in a fixed cell", "program": "dft", "known_error": "In 25 pure metals the vacancy's energy was 0.3 eV from the measured one on average and up to 1.1 eV off, and five vacancies other than O's in compounds with a gap were 0.2 to 1.1 eV too low; no alloy or metallic compound was checked, and of magnetic compounds only two oxides, whose O vacancies were 0.3 and 0.9 eV too high."}, "notes": ["It is in a supercell of 64 atoms that repeats every 11.5 Å.", "In the compound the chemical potential of Zn is at most its element's, and wherever it is lower, the vacancy costs less by as much.", "A hybrid might put the form with bonded anions lowest, since a functional without exact exchange favours holes that are spread out. HSE with 34.5% exact exchange and spin–orbit coupling puts the Te–Te pair of CdTe's Cd vacancy 0.52 eV under the tetrahedral form (Kavanagh et al., arXiv:2103.00984).", "This functional tends to spread holes that may really be localised, with a distortion and a deep level, and no starting structure was made to localise a single one.", "Only the neutral defect was calculated, though in a crystal with a gap a charged one may cost less.", "An element's sites are numbered in the order in which the structure lists them.", "The remaining notes are on the crystal's structure and ground state.", "The gap in r²SCAN is typically 20 to 30% too narrow, by our tests."], "caution": "Some of these results are doubtful; see the notes after them.", "structure": {"cell": {"a": 11.452}, "sites": [["Cd", "4a", 0, 0, 0], ["Zn", "4b", 0.5, 0.5, 0.5], ["Zn", "24g", 0.0007, 0.25, 0.25], ["Se", "16e", 0.3749, 0.3749, 0.3749], ["Se", "16e", 0.8692, 0.8692, 0.8692]], "relaxed_in": "r²SCAN", "starting_structure": "an ordered model of a disordered alloy, made by putting other elements into a structure from the Materials Project or the Crystallography Open Database and relaxing it with the learned potential PET-OMat"}, "values": {"formation_energy_with_its_atom_put_in_its_element_eV": 3.7, "the_same_with_no_atom_moved_eV": 3.88, "element_as": "hcp Zn (space group P6_3/mmc)", "change_of_net_moment_muB": null}, "ground_state": {"method": "r²SCAN", "program": "dft", "energy_above_hull_meV_per_atom": 12, "magnetic_order": "none"}, "notes_on_the_results": {"notes": ["Of the sites that DFT relaxed, the cheapest is Zn2. The energy with no atom moved is rough, since it adds the gain by relaxing as found on the relaxation's coarser k-points.", "Relaxing moves the nearest atoms: 4 Se by 0.10 Å inwards on average.", "It has a moment of 0.83 μB. This cell's electrons don't divide between the spins in whole numbers, as a lone defect's would, so its moment is unsure. The crystal's gap in r²SCAN is 1.68 eV, and the vacancy leaves 2.0 holes in the valence band or near it. Electrons or holes crowd the band of so small a cell, and an estimate of that, 0.02 eV, has been taken off the energy.", "The final run's finer k-points raised the vacancy's energy by 0.11 eV, which is included. A learned potential (PET-OMat) gave DFT its first guesses, and found no other low minimum by pushing the atoms around this vacancy. Four further starting structures for DFT had a new bond between two of the vacancy's anions. Those gave no clearly lower form. Also relaxed: Zn1 from its first guess, 0.02 eV higher (its largest move is Zn's 0.08 Å); Zn2 from a starting structure with bonded anions, 0.34 eV higher (its largest move is Se's 0.94 Å and its shortest new contact is Se–Se at 2.43 Å); Zn1 from a starting structure with bonded anions, 0.42 eV higher (its largest move is Se's 0.82 Å and its shortest new contact is Se–Se at 2.44 Å); Zn2 from a starting structure with bonded anions, 0.43 eV higher."]}, "run_times": {"this_property": ["The learned potential PET-OMat, relaxations of a supercell with a vacancy (63 atoms, 2 defect positions): 32 s on 16 vCPUs (AMD EPYC).", "r²SCAN relaxation in a fixed cell, 9 runs (4 k-points): from 23 s (63 atoms, 4 steps) to 70 s (63 atoms, 12 steps) on 16 vCPUs (AMD EPYC), summing to 6.1 min.", "r²SCAN single point, 13 runs (63 atoms): from 26 s (3×3×3 k-mesh) to 2.2 min (3×3×3 k-mesh, spin-polarised) on 16 vCPUs (AMD EPYC), summing to 9.6 min.", "r²SCAN single point, 5 runs: from 8 s (16 atoms, 16 k-points) to 92 s (63 atoms, 4 k-points, spin-polarised) on 4 vCPUs (AMD EPYC), summing to 4.0 min.", "Together these used 4.6 vCPU-hours.", "Its runs, timed or not, include those on the perfect crystal, but not any shared ones behind its element's energy."]}}